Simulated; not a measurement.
{"formula": "SrGa2Se2S2", "space_group": "Cccm", "property": "Seebeck coefficient against doping and temperature", "of": {"carriers": "holes"}, "method": {"name": "Boltzmann equation at a constant relaxation time, on r²SCAN's bands with spin–orbit coupling and without rVV10", "program": "The DFT code and BoltzTraP2 26.3.1", "known_error": "In our only tests with gaps over 1 eV in r²SCAN, on three oxides and TiCoSb, whose gaps reach 2.2 eV, it fell short of all 14 measured coefficients, typically by a third. Our checks add no k-points between the lines that a note describes, so a value can occasionally be off by several times what they show, above all where many bands cross near an edge, as in a supercell."}, "notes": ["Each mass is that of one parabolic band with as many holes and the same conductivity or Seebeck coefficient.", "The values without an axis are for grains of all orientations side by side.", "While one sign of carrier conducts, the coefficient depends on how the relaxation time changes with energy, and not on its length. The second set of values has scattering in proportion to the density of states, which in doped crystals missed measurements by more, nearly always falling short, and sometimes had the wrong sign.", "The highest power factor is sought among the dopings of 10¹⁷ to 10²¹ per cm³ that give the coefficient the carriers' own sign, and leave the Fermi level within 0.5 eV of the gap.", "Doping only moves the Fermi level in the static crystal's bands, which is crude at 10²¹ per cm³. Phonon drag and polarons are left out, and whether the crystal can be so doped or so heated isn't calculated.", "The remaining notes are on the crystal's structure and ground state.", "The gap in r²SCAN+rVV10 is typically 20 to 30% too narrow, by our tests."], "structure": {"cell": {"a": 6.145, "b": 10.638, "c": 10.711}, "sites": [["Sr", "4a", 0, 0, 0.25], ["Ga", "8l", 0.0061, 0.2637, 0], ["Se", "8k", 0.25, 0.25, 0.3296], ["S", "8l", 0.2292, 0.0873, 0]], "relaxed_in": "r²SCAN+rVV10", "starting_structure": "a calculated one, made by putting other elements into a structure from the Materials Project or the Crystallography Open Database and relaxing it with the learned potential PET-OMat"}, "values": {"net_doping_per_cm3": [1e+18, 1e+19, 1e+20, 1e+21], "seebeck_coefficient_microvolt_per_K": {"300 K": [568, 370, 180, 50], "600 K": [650, 452, 257, 94], "900 K": [702, 504, 308, 130]}, "seebeck_coefficient_with_scattering_by_density_of_states_microvolt_per_K": {"300 K": [528, 331, 146, 11], "600 K": [605, 407, 212, 45], "900 K": [650, 452, 255, 75]}, "seebeck_coefficient_by_axis_microvolt_per_K": {"a": {"300 K": [574, 377, 187, 60], "600 K": [665, 467, 272, 109], "900 K": [720, 522, 326, 147]}, "b": {"300 K": [545, 348, 168, 148], "600 K": [732, 536, 351, 185], "900 K": [802, 604, 408, 206]}, "c": {"300 K": [567, 369, 178, 31], "600 K": [638, 440, 244, 68], "900 K": [680, 482, 284, 99]}}, "conductivity_over_relaxation_time_1e18_per_ohm_m_s": {"300 K": [0.032, 0.32, 3.1, 23], "600 K": [0.027, 0.27, 2.7, 21], "900 K": [0.023, 0.23, 2.3, 19]}, "conductivity_over_relaxation_time_by_axis_1e18_per_ohm_m_s": {"a": {"300 K": [0.023, 0.23, 2.3, 20], "600 K": [0.022, 0.22, 2.1, 19], "900 K": [0.02, 0.2, 2.0, 18]}, "b": {"300 K": [0.0043, 0.043, 0.37, 5.9], "600 K": [0.0045, 0.045, 0.46, 7.5], "900 K": [0.0061, 0.061, 0.63, 8.2]}, "c": {"300 K": [0.068, 0.68, 6.5, 42], "600 K": [0.056, 0.56, 5.4, 37], "900 K": [0.044, 0.44, 4.2, 31]}}, "fermi_level_below_the_valence_band_top_eV": {"300 K": [-0.11, -0.05, 0.02, 0.18], "600 K": [-0.27, -0.15, -0.03, 0.16], "900 K": [-0.46, -0.28, -0.1, 0.14]}, "conductivity_mass_in_electron_masses": {"300 K": [0.89, 0.89, 0.92, 1.2], "600 K": [1.0, 1.0, 1.1, 1.3], "900 K": [1.2, 1.2, 1.2, 1.5]}, "seebeck_mass_in_electron_masses": {"300 K": [1.8, 1.8, 1.7, 1.7], "600 K": [1.7, 1.7, 1.7, 1.7], "900 K": [1.7, 1.7, 1.7, 1.7]}, "highest_power_factor_over_relaxation_time_1e10_W_per_m_K2_s": {"300 K": 10, "600 K": 22, "900 K": 34}, "doping_at_that_power_factor_per_cm3": {"300 K": 1e+20, "600 K": 4e+20, "900 K": 6e+20}, "seebeck_coefficient_at_that_power_factor_microvolt_per_K": {"300 K": 156, "600 K": 159, "900 K": 164}, "gap_of_these_bands_eV": 2.58}, "ground_state": {"method": "r²SCAN+rVV10", "program": "dft", "energy_above_hull_meV_per_atom": 15, "magnetic_order": "none"}, "notes_on_the_results": {"notes": ["The bands have a gap of 2.58 eV, against a gap of 2.60 eV without spin–orbit coupling.", "Within 0.3 eV of their top, the valence bands have maxima at a point near k = (0, 0.39, 0) (2 valleys), at the zone-boundary point k = (0, 0, 0.5) (one valley, 0.17 eV lower) and at Γ (one valley, 0.25 eV lower). Here k is in the reciprocal axes of the conventional cell. Valleys with a barrier of under 15 meV between them count as one. Where two bands cross, the interpolation can make the crossing look like a valley.", "The sums count the calculated bands' states within 1.2 eV of the band edges, with BoltzTraP2's limit on the Fermi function's argument (fd._FD_XMAX) set to 60. For the second set, our script finds the mean squared velocity at each energy in bins of 0.005 meV, on up to eight randomly shifted k-meshes.", "BoltzTraP2 interpolated the bands from 482 k-points that symmetry leaves distinct, and misses further points near the edges by about 1 meV. The crystal's lattice planes lie up to 10.7 Å apart, so each k-point near a band edge was put on a line of 12 across the zone, at right angles to those planes. As a check, the sums were repeated with lines of half as many, and with a Fourier series that is smoother from one line to the next, each time with other random shifts. That changes the given tables of Seebeck coefficients and conductivities by 1% or less, with a coefficient's size taken as at least 86 μV/K and at most 500."]}, "run_times": {"this_property": ["r²SCAN single point, 2 runs (14 atoms): 15 s (32 k-points) and 18 s (108 k-points) on 4 vCPUs (AMD EPYC).", "r²SCAN single point with band energies (14 atoms, 32 k-points, bands at 55 k-points): 15 s on 16 vCPUs (AMD EPYC).", "r²SCAN single point with band energies (14 atoms, 32 k-points, bands at 11 k-points): 13 s on 4 vCPUs (AMD EPYC).", "r²SCAN+SOC single point with band energies, 3 runs (14 atoms, 32 k-points): from 24 s (bands at 26 k-points) to 1.8 min (bands at 93 k-points) on 16 vCPUs (Intel Xeon), summing to 3.7 min.", "r²SCAN+SOC single point with band energies, 2 runs (14 atoms, 32 k-points): 2.7 min (bands at 145 k-points) and 3.0 min (bands at 146 k-points) on 16 vCPUs (Intel Xeon).", "BoltzTraP2, band interpolation and Boltzmann transport, 3 runs (14 atoms, 12 bands): from 17 s to 20 s (both of those: 482 irreducible k-points) on 4 vCPUs (Intel Xeon), summing to 56 s.", "BoltzTraP2, band interpolation and search for valleys (14 atoms, 12 bands, 197 irreducible k-points): 3 s on 4 vCPUs (AMD EPYC).", "Together these used 2.7 vCPU-hours."]}}